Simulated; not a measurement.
{"formula": "C14H10Co2O10", "space_group": "P-1", "property": "orbital make-up of the electronic states", "method": {"name": "r²SCAN+rVV10, with Löwdin's projections of the states", "program": "our DFT code", "known_error": "In our tests on 61 crystals, our DFT code and VASP agreed within 0.05 eV on a centre and 1 point on a share nine times in ten, but another choice of orbitals often changes a share by 10 to 60% of itself, and typically moves a centre by 0.1 eV, or by 0.3 for an early metal's d and 0.7 for a metal's p."}, "notes": ["Our DFT code projects the states on free atoms' orbitals, made orthogonal by Löwdin's method, and our own script averages over energy, so counts and shares are approximate.", "A shell's centre is the mean energy of the middle 80% of its filled states, over all its element's atoms, and its marks are the means around their 10% and 90% points. Its count includes its share of the bonds, so a formally empty shell has one too.", "What a shell has below the lowest energy that is counted, as in the 2s bands of N, O and F, is left out, so its count can be short.", "Energies are from the valence-band top, and states are counted down to −12 eV. A shell may have gaps between its marks, so its centre is a mean and needn't be a level. Weight in a distant band can pull a mark far out, and the centre too.", "The shares of the highest filled and the lowest empty state are means over any states that are degenerate with them. Those within 0.3 eV can differ, since a flatter band nearby can outweigh that state.", "The rest of the states lies in shells that aren't named, such as most elements' outer s, or in no orbital, as between the atoms. Most metals' empty p shells aren't projected on, so their neighbours' counts and shares take in part of that weight.", "The remaining notes are on the crystal's structure and ground state.", "In a crystal of molecules, the gap in r²SCAN+rVV10 was typically 35 to 45% narrower than by G₀W₀ in our tests."], "structure": {"cell": {"a": 8.743, "b": 9.243, "c": 12.221, "alpha": 72.18, "beta": 88.31, "gamma": 63.55}, "sites": [["Co", "2i", 0.0773, 0.0177, 0.264], ["Co", "2i", 0.3263, 0.0287, 0.3416], ["H", "2i", 0.0043, 0.394, 0.064], ["H", "2i", 0.1217, 0.3965, 0.6381], ["H", "2i", 0.1833, 0.4082, 0.1154], ["H", "2i", 0.3067, 0.3113, 0.7363], ["H", "2i", 0.2001, 0.1853, 0.7395], ["H", "2i", 0.2972, 1.0029, 0.0214], ["H", "2i", 0.3243, 0.5959, 0.8799], ["H", "2i", 0.4414, 0.5468, 0.7626], ["H", "2i", 0.4891, 0.964, 0.097], ["H", "2i", 0.4518, 0.4723, 0.1096], ["C", "2i", 0.0634, 0.9248, 0.858], ["C", "2i", 0.0705, 0.8805, 0.6478], ["C", "2i", 0.0742, 0.3836, 0.8125], ["C", "2i", 0.0872, 0.3632, 0.1414], ["C", "2i", 0.1432, 0.7926, 0.3197], ["C", "2i", 0.1816, 0.3142, 0.726], ["C", "2i", 0.169, 0.1783, 0.2013], ["C", "2i", 0.2267, 0.1426, 0.4391], ["C", "2i", 0.2719, 0.026, 0.1887], ["C", "2i", 0.3732, 0.9466, 0.1065], ["C", "2i", 0.4444, 0.5119, 0.8563], ["C", "2i", 0.4431, 0.8085, 0.4275], ["C", "2i", 0.4783, 0.3301, 0.9096], ["C", "2i", 0.493, 0.0829, 0.3064], ["O", "2i", -0.0158, 0.4462, 0.2191], ["O", "2i", 0.0431, 0.301, 0.9], ["O", "2i", 0.1563, 0.8817, 0.9386], ["O", "2i", 0.1621, 0.8095, 0.5922], ["O", "2i", 0.16, 0.2186, 0.4996], ["O", "2i", 0.1856, 0.6491, 0.352], ["O", "2i", 0.3994, 0.8801, 0.721], ["O", "2i", 0.4207, 0.7665, 0.1514], ["O", "2i", 0.4239, 0.274, -0.0037], ["O", "2i", 0.4822, 0.3324, 0.518]], "relaxed_in": "r²SCAN+rVV10", "starting_structure": "a measured one from the Crystallography Open Database"}, "values": {"filled_shells": {"Co 3d": {"electrons_per_atom": 7.7, "centre_eV": -1.79, "lower_mark_eV": -5.7, "upper_mark_eV": -0.3}, "H 1s": {"electrons_per_atom": 0.6, "centre_eV": -5.0, "lower_mark_eV": -8.2, "upper_mark_eV": -2.4}, "C 2p": {"electrons_per_atom": 2.4, "centre_eV": -5.34, "lower_mark_eV": -7.9, "upper_mark_eV": -1.8}, "O 2p": {"electrons_per_atom": 4.4, "centre_eV": -5.26, "lower_mark_eV": -8.4, "upper_mark_eV": -1.3}}, "shares_within_0.3_eV_of_the_valence_band_top_percent": {"Co 3d": 53, "C 2p": 25, "O 2p": 6, "H 1s": 3, "the rest": 13}, "shares_within_0.3_eV_of_the_conduction_band_bottom_percent": {"Co 3d": 53, "C 2p": 21, "O 2p": 4, "H 1s": 2, "the rest": 19}, "shares_of_the_highest_filled_state_percent": {"Co 3d": 52, "C 2p": 24, "O 2p": 7, "H 1s": 3, "the rest": 13}, "shares_of_the_lowest_empty_state_percent": {"Co 3d": 53, "C 2p": 20, "O 2p": 4, "H 1s": 2, "the rest": 20}}, "ground_state": {"method": "r²SCAN+rVV10", "program": "our DFT code", "energy_above_hull_meV_per_atom": 298, "magnetic_order": "none"}, "notes_on_the_results": {"notes": ["The remaining notes are on the crystal's structure and ground state.", "Its volume ends 10% smaller than in the measured structure from which it began. The calculation leaves out thermal and zero-point expansion."]}, "run_times": {"this_property": ["Our DFT code, r²SCAN+rVV10 single point with density of states (72 atoms, 48 k-points, 245-point k-mesh for the density of states): 6.1 min on 16 vCPUs (Intel Xeon)."]}}